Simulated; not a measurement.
{"formula": "Ba3SnSb2O9", "space_group": "P-3m1", "property": "Bader charges", "method": {"name": "r²SCAN, with Bader's analysis of the density", "program": "our DFT code", "known_error": "In our tests on over 100 crystals, our DFT code's and VASP's mean charges of an element differed by 0.01 e in the median, and by about 0.3 e at most, in perchlorates, where our DFT code's match a calculation with all the electrons."}, "notes": ["A Bader charge is not an oxidation state: in a salt it's usually smaller, and in an alloy it also counts how the atoms share the space.", "Our own script averages the atoms' charges, and gives any maximum of the density on a bond between two like atoms of a non-metal or metalloid to those atoms.", "Electrons between the atoms, as in an electride, count as an atom's unless the density has a maximum there.", "The values leave out spin–orbit coupling."], "caution": "The crystal's structure or ground state is in some doubt; see the notes after the results.", "structure": {"cell": {"a": 5.944, "c": 7.283}, "sites": [["Ba", "1a", 0, 0, 0], ["Ba", "2d", "1/3", "2/3", 0.3334], ["Sn", "1b", 0, 0, 0.5], ["Sb", "2d", "1/3", "2/3", 0.8305], ["O", "3e", 0.5, 0, 0], ["O", "6i", 0.1669, 0.8331, 0.6649]], "relaxed_in": "r²SCAN", "starting_structure": "a calculated one from the Alexandria database"}, "values": {"mean_charges_e": {"Ba": 1.6, "Sn": 2.42, "Sb": 2.5, "O": -1.36}, "mean_basin_volumes_Å3": {"Ba": 22.5, "Sn": 10.3, "Sb": 11.2, "O": 13.6}}, "ground_state": {"method": "r²SCAN", "program": "our DFT code", "energy_above_hull_meV_per_atom": 72, "magnetic_order": "none"}, "notes_on_the_results": {"notes": ["The remaining notes are on the crystal's structure and ground state.", "By the formula's charges, its Sb has a partly filled s shell, so in the real crystal those ions may split into two valences and open a gap. In our tests BaBiO₃, SrBiO₃ and BiO₂ were metals with one Bi site, but had gaps in lower forms with two."]}, "run_times": {"this_property": ["Our DFT code, r²SCAN single point with Bader charges (15 atoms, 525 k-points): 9 s on 16 vCPUs (AMD EPYC)."]}}